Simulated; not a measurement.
{"series": "Core levels of compounds of Mg, as free molecules", "what_changes": "the ligands", "about": "These values are gathered from the members' own records, and the series may have further members that aren't given here. A pair of members is compared in the methods that have both. The methods disagree on it if two put it in opposite orders, each by more than any stated margin, and it's otherwise too close to tell if one is within that margin. Signs are counted likewise. A percentage is null where the mean size is within the margin. Agreement between methods doesn't show that they're right.", "quantities": [{"quantity": "Mg 2p3/2 binding energy from the vacuum level, in eV", "methods_and_checks": ["Plane-wave PAW DFT in VASP 6.6.1, as the difference of total energies with and without a core hole, corrected on a surface for the hole's periodic images. Each functional takes the same structure, which r²SCAN+rVV10 in our DFT code relaxed, mostly from a learned potential's proposal. Each element's binding energies are tied to one measured line, so the functionals' agreement on their size shows little, and it's their changes between members that test them. The runs have a frozen core, and on our test molecules r²SCAN's 2p shifts of Al, Si, P and S were on average 6 to 7% larger than all-electron PySCF's, by up to 0.6 eV, and some metals' were off by as large a share or more. A small shift whose initial- and final-state parts nearly cancel can be off by a larger one. A member with unlike atoms of an element gives the sort that its note names. Unless the quantity names an element, that atom can be of another element from one member to the next, as the one that binds comes first. Outside metals each face has its own zero, its vacuum level, so a change of binding energy between faces includes that of their potentials, and spectra wouldn't show it as it stands. Members can differ in their site and coverage, and their own records have the known errors."], "members": [{"member": "MgCp2", "note": "2p3/2 of Mg bonded to 10 C; its sort is unchecked against measurements", "r²SCAN": 56.66, "HSE06": 56.66, "RPBE": 56.52, "PBEsol": 56.5}, {"member": "Mg(EtCp)2", "note": "2p3/2 of Mg bonded to 10 C; its sort is unchecked against measurements", "r²SCAN": 56.35, "HSE06": 56.36, "RPBE": 56.22, "PBEsol": 56.19}, {"member": "Mg(iPr-amd)2", "note": "2p3/2 of Mg bonded to 4 N; its sort is unchecked against measurements", "r²SCAN": 54.84, "HSE06": 54.91, "RPBE": 54.77, "PBEsol": 54.7}], "agreement": {"margin": 0.1, "all methods": {"on_each_member's_sign": {"agree": 3, "disagree": 0}, "on_each_pair's_order": {"agree": 3, "disagree": 0}}, "HSE06 against r²SCAN": {"on_each_member's_sign": {"agree": 3, "disagree": 0}, "on_each_pair's_order": {"agree": 3, "disagree": 0}, "mean_difference": 0.0267, "mean_absolute_difference_as_percent_of_the_mean_size": 0.0, "mean_absolute_difference_in_changes_between_members_as_percent_of_their_mean_size": 3.8}, "RPBE against r²SCAN": {"on_each_member's_sign": {"agree": 3, "disagree": 0}, "on_each_pair's_order": {"agree": 3, "disagree": 0}, "mean_difference": -0.113, "mean_absolute_difference_as_percent_of_the_mean_size": 0.2, "mean_absolute_difference_in_changes_between_members_as_percent_of_their_mean_size": 3.8}, "PBEsol against r²SCAN": {"on_each_member's_sign": {"agree": 3, "disagree": 0}, "on_each_pair's_order": {"agree": 3, "disagree": 0}, "mean_difference": -0.153, "mean_absolute_difference_as_percent_of_the_mean_size": 0.3, "mean_absolute_difference_in_changes_between_members_as_percent_of_their_mean_size": 1.1}}}, {"quantity": "C 1s binding energy from the vacuum level, in eV", "methods_and_checks": ["Plane-wave PAW DFT in VASP 6.6.1, as the difference of total energies with and without a core hole, corrected on a surface for the hole's periodic images. Each functional takes the same structure, which r²SCAN+rVV10 in our DFT code relaxed, mostly from a learned potential's proposal. Each element's binding energies are tied to one measured line, so the functionals' agreement on their size shows little, and it's their changes between members that test them. The runs have a frozen core, and on our test molecules r²SCAN's 2p shifts of Al, Si, P and S were on average 6 to 7% larger than all-electron PySCF's, by up to 0.6 eV, and some metals' were off by as large a share or more. A small shift whose initial- and final-state parts nearly cancel can be off by a larger one. A member with unlike atoms of an element gives the sort that its note names. Unless the quantity names an element, that atom can be of another element from one member to the next, as the one that binds comes first. Outside metals each face has its own zero, its vacuum level, so a change of binding energy between faces includes that of their potentials, and spectra wouldn't show it as it stands. Members can differ in their site and coverage, and their own records have the known errors."], "members": [{"member": "MgCp2", "note": "1s of C bonded to H, 2 C and Mg; its sort is unchecked against measurements", "r²SCAN": 289.97, "HSE06": 290.01, "RPBE": 289.89, "PBEsol": 290.08}, {"member": "Mg(EtCp)2", "note": "1s of C bonded to H, 2 C and Mg; only 4 of the 8 such atoms; its sort is unchecked against measurements", "r²SCAN": 289.63, "HSE06": 289.67, "RPBE": 289.55, "PBEsol": 289.74}, {"member": "Mg(iPr-amd)2", "note": "1s of C bonded to 3 H and C; only 8 of the 10 such atoms; its sort is unchecked against measurements", "r²SCAN": 289.97, "HSE06": 289.98, "RPBE": 289.93, "PBEsol": 289.99}], "agreement": {"margin": 0.1, "all methods": {"on_each_member's_sign": {"agree": 3, "disagree": 0}, "on_each_pair's_order": {"agree": 2, "disagree": 0, "too_close_to_tell": 1}}, "HSE06 against r²SCAN": {"on_each_member's_sign": {"agree": 3, "disagree": 0}, "on_each_pair's_order": {"agree": 2, "disagree": 0, "too_close_to_tell": 1}, "mean_difference": 0.03, "mean_absolute_difference_as_percent_of_the_mean_size": 0.0, "mean_absolute_difference_in_changes_between_members_as_percent_of_their_mean_size": 8.8}, "RPBE against r²SCAN": {"on_each_member's_sign": {"agree": 3, "disagree": 0}, "on_each_pair's_order": {"agree": 2, "disagree": 0, "too_close_to_tell": 1}, "mean_difference": -0.0667, "mean_absolute_difference_as_percent_of_the_mean_size": 0.0, "mean_absolute_difference_in_changes_between_members_as_percent_of_their_mean_size": 11.8}, "PBEsol against r²SCAN": {"on_each_member's_sign": {"agree": 3, "disagree": 0}, "on_each_pair's_order": {"agree": 2, "disagree": 0, "too_close_to_tell": 1}, "mean_difference": 0.08, "mean_absolute_difference_as_percent_of_the_mean_size": 0.0, "mean_absolute_difference_in_changes_between_members_as_percent_of_their_mean_size": 26.5}}}]}